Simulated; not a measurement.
{"material": "amorphous SiO₂/largely crystalline HfO₂ with an oxide layer of 75% Ca and 25% Li", "family": "dipole layers between amorphous silica and largely crystalline hafnia", "design": {"dopant": "Ca", "codopant": "Li", "share": 25}, "added_cations_1e14_per_cm2": {"Ca": 5.44, "Li": 1.81}, "method": "Learned potentials made this structure. NEP89 quenched the two films, and PET-MAD relaxed them, and then, with every mass set to 25 u, melted the middle of the stack at 5000 K, held it at 3200 K for 4.5 ps, cooled it to 1400 K in 9 ps and then to 100 K, and relaxed it. r²SCAN at 500 eV (PAW, Γ point, dipole correction) then relaxed it for up to 12 steps, towards 0.12 eV/Å. Atoms tagged 0 stayed where the potentials put them, and those tagged 2 moved as one body. The undoped stacks' and crystalline oxides' values were calculated beforehand in the DFT code, with the same PAW files. A threshold shift is the vacuum step of a blank, which is the same stack with a layer of HfO₂, less this stack's.", "check_against_measurements": "This method missed its check: for six elements, differences between mean shifts were 0.32 V off, where 0.25 was allowed and predicting no change gives 0.44. That supports a large change's direction, and not its size. The other quantities are unchecked. No measured shift was compared for Ca. No measured shift was compared for Li.", "limits": "There is no silicon channel, gate metal or fixed charge, and the layer was put at the interface by hand. The potentials have no explicit long-range electrostatics. PET-MAD's energies favour large dipoles more than r²SCAN's do, so it probably exaggerates differences between layers. The slab's free faces can set its gap. The melt's height is fixed by an assumed volume for each oxide, which the added thickness mostly repeats.", "note": "This is one small glass. Its step scatters from glass to glass by 0.6 to 1.2 V, depending on the layer, so only the mean of many is a prediction. A state's shares are as the DFT code divides it among the atoms, and another division would give other shares.", "zero_of_the_shifts": "The blank only adds HfO₂ to HfO₂, which should shift nothing, yet its vacuum step lies 0.26 ± 0.05 V from that of the stack with no layer, for an unknown cause. So the zero of these shifts is unsure by about that much, and those from the blank were mostly more negative than the measured ones.", "threshold_shift_of_all_cells_V": {"mean": -0.834, "standard_error": 0.082, "cells": 124, "mean_from_the_stack_with_no_layer": -0.563}, "r2SCAN": {"vacuum_step_hafnia_less_silica_eV": -0.401, "slab_gap_eV": 4.355, "highest_filled_state_shares": {"O": 0.95, "Si": 0.04, "Hf": 0.0, "Ca": 0.01, "Li": 0.0}, "lowest_empty_state_shares": {"O": 0.51, "Si": 0.05, "Hf": 0.41, "Ca": 0.03, "Li": 0.01}, "threshold_shift_V": -1.225, "largest_force_left_eV_per_angstrom": 0.107, "dopants": {"Ca": {"effective_coordination_number": 4.86, "oxygen_bond_angstrom": 2.341, "share_of_its_oxygens_on_Si": 0.62, "share_of_its_oxygens_on_Hf": 0.54}, "Li": {"effective_coordination_number": 3.83, "oxygen_bond_angstrom": 1.998, "share_of_its_oxygens_on_Si": 0.5, "share_of_its_oxygens_on_Hf": 0.62}}, "Si_O_Si_bridges": 39, "oxygens_on_one_Si": 18, "O_O_bonds": 0}, "structure_from_the_learned_potentials": {"cell_angstrom": [10.5, 10.5, 28.0], "elements": "O Si O O O O O O O O O O O Si Si Si O O Si Si O O O O Si Si O Si Si O Si O Si O O O O Si O Si Si O O O Si O O O O O Si O O O O O O O Si O Si O Si O O Si Si Si Si O O O O Hf O O O Hf O O O Hf O O Hf O O Hf Hf O O Hf O O O O Hf O O O O Hf Hf O Hf O Hf Hf O Hf O O O Hf O O Hf O O Hf O O O Hf Hf O Hf O O O O Hf Hf O O Hf O O O O O Hf O O Ca Li O O Li Ca Ca O O Ca O O Ca Ca O", "tags": "100110001110111100110010000011100110110001111101011010011110000111001100121121222111221122211111122121222221211212221121221121112212211221112221111111111111111", "positions_angstrom": [[4.772, 8.93, 12.749], [8.002, 7.991, 6.026], [7.133, 3.147, 7.397], [7.821, 6.598, 9.428], [9.772, 6.607, 14.483], [8.863, 3.274, 5.489], [6.727, 7.056, 5.639], [1.797, 2.548, 8.476], [8.707, 6.577, 12.043], [4.192, 1.418, 13.844], [4.996, 6.526, 9.877], [3.029, 1.208, 6.562], [7.101, 8.418, 11.561], [10.244, 5.944, 15.92], [9.905, 3.43, 11.71], [4.594, 2.959, 13.46], [7.755, 9.486, 5.364], [6.931, 1.698, 5.14], [5.986, 9.569, 11.858], [4.211, 7.926, 13.904], [6.109, 5.636, 7.772], [7.339, 0.576, 7.5], [0.126, 3.502, 10.226], [2.779, 5.827, 8.377], [5.842, 5.8, 6.185], [6.678, 1.872, 8.267], [9.803, 2.257, 7.944], [6.895, 0.259, 5.941], [3.876, 9.598, 9.712], [3.289, 3.582, 12.75], [8.977, 5.695, 13.348], [10.271, 7.116, 8.157], [10.006, 3.238, 6.626], [9.684, 8.922, 12.56], [5.799, 2.979, 12.289], [5.298, 10.439, 5.944], [6.523, 4.498, 10.226], [6.823, 3.135, 11.052], [10.113, 4.796, 7.072], [2.876, 5.554, 6.778], [8.895, 7.682, 8.815], [6.91, 2.005, 9.86], [8.337, 3.201, 11.643], [2.87, 0.101, 10.427], [8.645, 8.124, 11.618], [1.246, 0.244, 13.469], [8.03, 8.326, 7.61], [2.477, 5.78, 10.874], [1.516, 6.285, 6.193], [6.674, 0.236, 12.647], [0.268, 1.498, 13.896], [4.183, 9.732, 8.109], [7.276, 6.397, 16.803], [0.881, 2.665, 5.977], [4.234, 6.1, 6.054], [9.373, 8.467, 10.148], [4.987, 3.744, 14.859], [3.031, 8.165, 9.838], [3.358, 6.557, 9.811], [3.01, 3.944, 6.584], [10.464, 6.344, 6.733], [6.355, 4.455, 5.369], [4.367, 0.51, 7.147], [10.164, 4.709, 12.707], [0.263, 0.841, 10.04], [6.375, 5.836, 9.35], [2.219, 2.569, 6.896], [7.271, 3.165, 5.784], [0.339, 2.144, 9.2], [5.337, 9.749, 10.374], [9.401, 7.14, 5.727], [5.075, 1.674, 8.05], [7.811, 1.965, 19.222], [9.512, 10.11, 22.432], [4.234, 8.942, 15.254], [1.105, 5.13, 15.621], [6.011, 8.647, 21.039], [9.427, 5.857, 18.753], [2.512, 0.87, 20.852], [2.512, 3.395, 21.041], [7.762, 0.904, 22.808], [6.142, 5.421, 15.345], [5.424, 1.296, 16.673], [5.311, 6.741, 14.134], [7.761, 7.528, 21.329], [4.26, 6.154, 22.8], [2.348, 7.194, 17.262], [4.547, 2.898, 17.263], [2.512, 10.112, 22.434], [4.263, 8.962, 22.86], [9.51, 0.864, 20.849], [7.784, 8.316, 17.232], [9.34, 0.879, 14.32], [0.254, 2.296, 12.47], [2.52, 2.292, 17.107], [7.918, 7.345, 19.12], [9.679, 9.459, 14.506], [4.262, 0.904, 22.804], [2.512, 8.645, 21.041], [4.857, 6.325, 16.758], [6.012, 6.121, 20.847], [2.558, 5.869, 18.806], [4.262, 2.279, 21.333], [9.512, 3.39, 21.044], [6.012, 4.864, 22.429], [7.759, 3.714, 22.859], [4.26, 7.53, 21.33], [0.658, 3.364, 16.847], [7.761, 8.962, 22.856], [4.198, 8.145, 17.182], [4.241, 1.857, 19.086], [0.763, 3.711, 22.859], [9.959, 7.213, 16.996], [6.013, 10.113, 22.432], [9.513, 8.641, 21.041], [0.759, 6.152, 22.809], [9.514, 1.028, 18.737], [2.877, 9.81, 17.598], [9.515, 6.114, 20.848], [2.38, 0.969, 18.764], [2.506, 6.118, 20.85], [4.262, 3.714, 22.858], [4.109, 4.599, 18.629], [0.984, 8.636, 17.675], [0.761, 7.525, 21.334], [7.828, 4.774, 19.042], [6.063, 5.673, 18.528], [0.878, 4.787, 18.45], [0.762, 8.961, 22.86], [7.761, 6.155, 22.8], [5.971, 8.971, 17.58], [2.511, 4.862, 22.432], [7.76, 2.277, 21.334], [0.809, 2.181, 19.192], [4.263, 7.268, 19.162], [0.762, 2.276, 21.333], [6.012, 3.396, 21.038], [0.962, 2.379, 15.03], [6.185, 4.085, 17.162], [9.618, 2.207, 17.142], [6.014, 0.87, 20.852], [9.512, 4.862, 22.432], [0.76, 0.902, 22.804], [9.438, 4.793, 16.755], [6.067, 0.157, 14.747], [1.628, 4.661, 9.644], [8.547, 9.96, 18.041], [0.699, 10.192, 18.855], [7.943, 3.345, 17.753], [2.077, 5.409, 13.19], [6.223, 0.45, 18.665], [7.731, 5.046, 14.082], [2.739, 7.433, 13.613], [2.596, 1.571, 12.007], [0.71, 7.294, 19.263], [7.966, 9.026, 15.32], [2.687, 0.314, 15.31], [0.959, 9.488, 10.994], [0.614, 9.432, 15.864]]}, "structure_after_r2SCAN": {"cell_angstrom": [10.5, 10.5, 28.0], "elements": "O Si O O O O O O O O O O O Si Si Si O O Si Si O O O O Si Si O Si Si O Si O Si O O O O Si O Si Si O O O Si O O O O O Si O O O O O O O Si O Si O Si O O Si Si Si Si O O O O Hf O O O Hf O O O Hf O O Hf O O Hf Hf O O Hf O O O O Hf O O O O Hf Hf O Hf O Hf Hf O Hf O O O Hf O O Hf O O Hf O O O Hf Hf O Hf O O O O Hf Hf O O Hf O O O O O Hf O O Ca Li O O Li Ca Ca O O Ca O O Ca Ca O", "tags": "100110001110111100110010000011100110110001111101011010011110000111001100121121222111221122211111122121222221211212221121221121112212211221112221111111111111111", "positions_angstrom": [[5.047, 8.951, 12.676], [8.002, 7.991, 6.026], [7.133, 3.147, 7.397], [7.838, 6.611, 9.442], [10.289, 6.544, 14.366], [8.863, 3.274, 5.489], [6.727, 7.056, 5.639], [1.797, 2.548, 8.476], [9.117, 6.576, 11.96], [4.546, 1.406, 13.823], [5.038, 6.424, 9.908], [3.029, 1.208, 6.562], [7.356, 8.362, 11.676], [10.808, 5.885, 15.798], [10.1, 3.349, 11.686], [4.886, 2.964, 13.487], [7.755, 9.486, 5.364], [6.931, 1.698, 5.14], [6.234, 9.544, 11.742], [4.586, 7.894, 13.831], [6.109, 5.636, 7.772], [7.339, 0.576, 7.5], [0.216, 3.46, 10.177], [2.779, 5.827, 8.377], [5.842, 5.8, 6.185], [6.678, 1.872, 8.267], [9.803, 2.257, 7.944], [6.895, 0.259, 5.941], [4.039, 9.535, 9.714], [3.579, 3.585, 12.794], [9.392, 5.692, 13.266], [10.271, 7.116, 8.157], [10.006, 3.238, 6.626], [10.008, 8.927, 12.475], [6.057, 3.029, 12.317], [5.298, 10.439, 5.944], [6.689, 4.457, 10.19], [7.016, 3.109, 11.037], [10.113, 4.796, 7.072], [2.876, 5.554, 6.778], [8.895, 7.682, 8.815], [6.966, 1.982, 9.846], [8.532, 3.139, 11.612], [3.112, 0.083, 10.472], [8.909, 8.13, 11.606], [1.56, 0.187, 13.378], [8.03, 8.326, 7.61], [2.526, 5.745, 10.869], [1.516, 6.285, 6.193], [6.896, 0.315, 12.378], [0.617, 1.463, 13.833], [4.183, 9.732, 8.109], [7.809, 6.375, 16.65], [0.881, 2.665, 5.977], [4.234, 6.1, 6.054], [9.453, 8.508, 10.085], [5.321, 3.722, 14.889], [3.14, 8.134, 9.845], [3.412, 6.515, 9.809], [3.01, 3.944, 6.584], [10.464, 6.344, 6.733], [6.355, 4.455, 5.369], [4.367, 0.51, 7.147], [10.474, 4.619, 12.637], [0.326, 0.765, 9.938], [6.428, 5.794, 9.348], [2.219, 2.569, 6.896], [7.271, 3.165, 5.784], [0.364, 2.11, 9.17], [5.564, 9.569, 10.248], [9.401, 7.14, 5.727], [5.075, 1.674, 8.05], [8.514, 1.905, 19.075], [10.218, 10.04, 22.289], [4.772, 8.894, 15.172], [1.691, 5.117, 15.483], [6.718, 8.577, 20.896], [10.093, 5.776, 18.639], [3.218, 0.8, 20.709], [3.219, 3.325, 20.897], [8.469, 0.834, 22.665], [6.568, 5.412, 15.245], [6.117, 1.283, 16.498], [5.646, 6.662, 13.98], [8.467, 7.458, 21.185], [4.966, 6.085, 22.657], [2.993, 7.193, 17.162], [5.176, 2.855, 17.063], [3.218, 10.042, 22.29], [4.969, 8.893, 22.717], [10.216, 0.794, 20.706], [8.406, 8.256, 17.117], [9.733, 0.813, 14.342], [0.467, 2.188, 12.376], [3.144, 2.199, 16.91], [8.625, 7.282, 18.971], [10.234, 9.402, 14.425], [4.968, 0.834, 22.66], [3.218, 8.575, 20.898], [5.403, 6.308, 16.659], [6.719, 6.051, 20.704], [3.232, 5.827, 18.659], [4.968, 2.21, 21.19], [10.218, 3.32, 20.901], [6.718, 4.794, 22.286], [8.465, 3.644, 22.715], [4.967, 7.461, 21.187], [1.307, 3.31, 16.715], [8.467, 8.892, 22.712], [4.833, 8.159, 17.106], [4.916, 1.801, 18.914], [1.469, 3.641, 22.715], [10.57, 7.142, 16.876], [6.719, 10.043, 22.289], [10.22, 8.572, 20.897], [1.465, 6.082, 22.665], [10.203, 0.961, 18.599], [3.506, 9.773, 17.473], [10.222, 6.044, 20.704], [3.058, 0.928, 18.63], [3.212, 6.049, 20.707], [4.969, 3.644, 22.715], [4.759, 4.536, 18.481], [1.594, 8.582, 17.574], [1.468, 7.455, 21.191], [8.477, 4.714, 18.887], [6.7, 5.603, 18.403], [1.557, 4.737, 18.283], [1.469, 8.891, 22.717], [8.468, 6.085, 22.657], [6.622, 8.955, 17.504], [3.218, 4.793, 22.288], [8.467, 2.207, 21.191], [1.495, 2.14, 19.041], [4.946, 7.206, 19.039], [1.468, 2.206, 21.189], [6.718, 3.327, 20.895], [1.446, 2.365, 14.846], [6.805, 4.052, 16.991], [10.3, 2.145, 17.006], [6.721, 0.801, 20.708], [10.218, 4.792, 22.289], [1.466, 0.832, 22.661], [10.034, 4.716, 16.621], [6.586, 0.142, 14.581], [1.643, 4.66, 9.642], [9.299, 9.88, 17.845], [1.388, 10.146, 18.762], [8.595, 3.302, 17.551], [2.413, 5.44, 13.166], [6.895, 0.466, 18.505], [8.138, 5.066, 13.987], [3.078, 7.467, 13.609], [2.94, 1.577, 12.028], [1.38, 7.219, 19.129], [8.519, 8.923, 15.18], [3.127, 0.225, 15.212], [1.144, 9.508, 10.883], [1.187, 9.374, 15.769]]}, "run_times": ["melt and quench of 2 cells with the learned potential PET-MAD, 64 runs (159 atoms): 1,928 to 5,851 s each on 4 vCPUs (AMD EPYC, Intel Xeon).", "r²SCAN relaxation, 124 runs (159 atoms): 124 to 1,254 s each on 16 vCPUs (AMD EPYC, Intel Xeon).", "HSE06 single point, 4 runs (159 atoms): 362 to 1,818 s each on 16 vCPUs (AMD EPYC, Intel Xeon)."]}